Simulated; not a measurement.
{"formula": "Sn2AsSe", "space_group": "R-3m", "property": "relaxed structure and formation energy", "method": {"name": "r²SCAN+rVV10", "program": "dft"}, "notes": ["A learned potential took the relaxation's first steps, and DFT finished it. No distortion of lower symmetry was looked for, except any that an order of spins or orbitals brings, so the crystal may be unstable against one.", "The values with spin–orbit coupling rest on a further run, with no atom moved. All the others leave it out.", "The hull is built from a list of measured and predicted phases of these elements, in the same method. Most of those were relaxed by a learned potential and then loosely by DFT, which in a few left the potential's cell as it was.", "The states at the Fermi level are averaged over about 0.1 eV.", "The formation energy is relative to grey Sn, grey As and trigonal Se.", "Our list of phases has no other structure of this formula, so none was compared."], "structure": {"cell": {"a": 4.116, "c": 20.321}, "sites": [["Sn", "6c", 0, 0, 0.2547], ["As", "3a", 0, 0, 0], ["Se", "3b", 0, 0, 0.5]], "relaxed_in": "r²SCAN+rVV10", "before_relaxation": {"source": "a calculated one from the Alexandria database", "space_group": "R-3m", "cell": {"a": 4.186, "c": 20.42}, "sites": [["Sn", "6c", 0, 0, 0.2546], ["As", "3a", 0, 0, 0], ["Se", "3b", 0, 0, 0.5]]}}, "values": {"formation_energy_eV_per_atom": -0.23, "energy_above_hull_meV_per_atom": 56, "cohesive_energy_eV_per_atom": 3.4, "band_gap_eV": 0.0, "states_at_fermi_level_per_eV_per_atom": 0.52, "unenhanced_sommerfeld_coefficient_mJ_per_K2_per_mol_of_atoms": 1.23, "density_g_per_cm3": 6.54, "volume_Å3_per_atom": 24.84, "magnetic_order": "none", "formation_energy_with_spin_orbit_eV_per_atom": -0.223, "band_gap_with_spin_orbit_eV": 0.0, "states_at_fermi_level_with_spin_orbit_per_eV_per_atom": 0.52, "dimensions_of_bonding": 3, "is_polar": false, "nearest_neighbours_Å": {"Sn–As": 2.86, "Sn–Se": 2.97}, "neighbours": {"Sn": "3 As at 2.86 Å and 3 Se at 2.97 Å [SnAs₃Se₃ octahedron]", "As": "6 Sn at 2.86 Å", "Se": "6 Sn at 2.97 Å"}, "shortest_distances_of_other_pairs_Å": {"Sn–Sn": 3.98}, "lowest_mixture_of_other_formulas": [{"formula": "SnSe", "space_group": "Pnma", "share_of_atoms": 0.5, "formation_energy_eV_per_atom": -0.478, "structure_is_from": "the Materials Project"}, {"formula": "SnAs", "space_group": "I4mm", "share_of_atoms": 0.5, "formation_energy_eV_per_atom": -0.094, "structure_is_by_analogy": true}], "energy_above_that_mixture_meV_per_atom": 56}, "notes_on_the_results": {"notes": ["Through its 3 As and 3 Se, Sn shares edges with 12 Sn, and corners with 6 Sn (Sn–As/Se–Sn 180°).", "No lower state came from starting with parallel or opposed spins."], "on_the_method": {"known_error": "On compounds with a large volume per atom in our tests, it missed measured formation enthalpies by 0.06 eV per atom and volumes by 1.7% on average. Its competing phases and elements may have used any of our builds. Put on one zero, their energies agreed within 0.13 meV per atom in nine of ten, but about one magnetic run in fifty ended in another state."}}, "run_times": {"relaxation_and_ground_state": ["The learned potential PET-MAD, first guess at the structure, which DFT may not use (4 atoms): 11 s on 4 vCPUs (AMD EPYC).", "r²SCAN+rVV10 single point, 5 runs: from 3 s (4 atoms, 392 k-points, light settings) to 9 s (4 atoms, 392 k-points, spin-polarised, light settings) on 4 vCPUs, summing to 25 s.", "r²SCAN+rVV10 single point, 2 runs (8 atoms, 196 k-points, spin-polarised, light settings): 4 to 5 s each on 16 vCPUs.", "r²SCAN+rVV10 relaxation (4 atoms, 392 k-points, 5 steps): 19 s on 4 vCPUs (Intel Xeon).", "r²SCAN+rVV10 relaxation (4 atoms, 2,048 k-points, 5 steps): 6 s on 16 vCPUs (AMD EPYC).", "r²SCAN+rVV10 single point with band energies (4 atoms, 500 k-points, bands at 213 k-points): 18 s on 4 vCPUs (Intel Xeon).", "r²SCAN+rVV10 single point with density of states (4 atoms, 1,372 k-points): 27 s on 4 vCPUs (Intel Xeon).", "r²SCAN+rVV10+SOC single point with density of states (4 atoms, 1,372 k-points): 9 s on 16 vCPUs (AMD EPYC).", "Together these used 13 vCPU-minutes."]}}